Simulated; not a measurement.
{"formula": "YRhAl11", "space_group": "C2/m", "property": "Bader charges", "method": {"name": "r²SCAN, with Bader's analysis of the density", "program": "our DFT code", "known_error": "In our tests on over 100 crystals, our DFT code's and VASP's mean charges of an element differed by 0.01 e in the median, and by about 0.3 e at most, in perchlorates, where our DFT code's match a calculation with all the electrons."}, "notes": ["Sites are numbered by element in the order of the structure's list, and are given only where an element's atoms differ by 0.05 e or more.", "A Bader charge is not an oxidation state: in a salt it's usually smaller, and in an alloy it also counts how the atoms share the space.", "Our own script averages the atoms' charges, and gives any maximum of the density on a bond between two like atoms of a non-metal or metalloid to those atoms.", "Electrons between the atoms, as in an electride, count as an atom's unless the density has a maximum there."], "values": {"mean_charges_e": {"Y": 1.57, "Rh": -4.07, "Al": 0.23}, "charges_of_unlike_sites_e": {"Al1": 0.74, "Al2": -0.19, "Al3": 0.15, "Al4": 0.38}, "mean_basin_volumes_Å3": {"Y": 16.6, "Rh": 32.5, "Al": 15.2}}, "structure": {"cell": {"a": 5.154, "b": 12.585, "c": 7.116, "beta": 110.2}, "sites": [["Y", "2a", 0, 0, 0], ["Rh", "2d", 0, 0.5, 0.5], ["Al", "2c", 0, 0, 0.5], ["Al", "4e", 0.25, 0.25, 0], ["Al", "8j", 0.1085, 0.3912, 0.2257], ["Al", "8j", 0.1814, 0.1749, 0.3576]], "relaxed_in": "r²SCAN", "starting_structure": "a calculated one from the Alexandria database"}, "ground_state": {"method": "r²SCAN", "program": "our DFT code", "energy_above_hull_meV_per_atom": 68, "magnetic_order": "none"}, "run_times": {"this_property": ["Our DFT code, r²SCAN single point with Bader charges (13 atoms, 450 k-points): 37 s on 16 vCPUs (AMD EPYC)."]}}